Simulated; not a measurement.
{"formula": "TaVPt2", "space_group": "P4/mmm", "property": "optical response and colour of a metal", "method": {"name": "r²SCAN", "program": "dft", "known_error": "In our tests on 21 metals, its reflectance near 633 nm missed the measured one by 4 percentage points in the median, but by 19 to 28 in copper, TiN and AuAl₂, and in an earlier test by 38 in VN."}, "notes": ["The spectrum is that of independent particles, without local fields or spin–orbit coupling. The free electrons' damping isn't calculated, but taken as 0.1 eV. The transitions between bands are smeared by 0.1 eV, and their lifetimes, which would smooth peaks and dips, are left out.", "A reflectance is a flat surface's at normal incidence, and the colour is that of its mirror reflection in daylight. They and ε are means over polarisations. The film is free-standing and has that mean ε, and the sunlight is AM1.5G. The sphere is far smaller than the wavelength, and a value for a range is a mean over photon energy.", "These are the figures of the magnetic order that is given, and can change much with that order. The plasma energy and colour can be far off if the moments are false.", "The lowest plasmon is taken as the first energy at which ε₁ rises through zero with an ε₂ under 2, or under 5 if that zero is sharp. The strongest peak of energy loss can lie far higher. Over 8 eV ε₁ often grazes zero, so the plasmon can be many eV wide, and another zero could have counted. Its energy hasn't been tested against measurement."], "caution": "The crystal's structure or ground state is in some doubt; see the notes after the results.", "values": {"unscreened_plasma_energy_of_free_electrons_eV": 4.6, "least_unscreened_plasma_energy_over_polarisations_eV": 4.23, "polarisation_of_plasmon_and_onset": "along c", "lowest_plasmon_eV": 14.26, "interband_onset_eV": null, "reflectance_percent": {"450 nm": 54, "550 nm": 58, "633 nm": 59, "650 nm": 60}, "permittivity_at_633_nm": {"ε1": -1.6, "ε2": 29}, "interband_ε2": {"0.5 eV": 36, "0.75 eV": 41, "1 eV": 44, "1.25 eV": 40, "1.5 eV": 34, "2 eV": 28, "3 eV": 17, "5 eV": 11}, "plasmonic_quality_−ε1/ε2_at_633_nm": 0.05, "colour_CIELAB": {"L*": 81, "a*": -1, "b*": 4, "C*": 4}, "sunlight_absorbed_by_an_opaque_piece_percent": 39, "daylight_through_a_10_nm_film_percent": 17, "width_of_hyperbolic_range_eV": 0.0, "absorption_of_a_small_sphere_in_water_um2_per_um3": {"400 to 700 nm": 12, "700 to 1350 nm": 4.2}, "mean_interband_ε2_from_800_to_2500_nm": 40}, "structure": {"cell": {"a": 3.886, "c": 4.018}, "sites": [["Ta", "1a", 0, 0, 0], ["V", "1c", 0.5, 0.5, 0], ["Pt", "2e", 0, 0.5, 0.5]], "relaxed_in": "r²SCAN", "starting_structure": "a calculated one from the Alexandria database"}, "ground_state": {"method": "r²SCAN", "program": "dft", "energy_above_hull_meV_per_atom": 19, "magnetic_order": "antiferromagnetic"}, "notes_on_the_results": {"notes": ["The free electrons' plasma energy is 4.60 eV (4.2 across c and 5.3 along c). The plasmon is given for light polarised along c, where the crystal conducts best. That polarisation's ε₁ first rises through zero at 1.44 eV, but with an ε₂ of 20 that is too damped to count as a plasmon. The lowest zero that is sharp, or has little loss, is the plasmon at 14.26 eV.", "Up to 8 eV, the mean ε₂ of the transitions between bands has a local peak of 46 at 0.9 eV. For light polarised along c, the ε₂ of the transitions between bands is already over 1 at 0.3 eV, the lowest energy that is looked at, so no onset is given. A clear window, in which it stays under 1 just above the plasmon, is looked for only where the plasmon lies under 5 eV.", "At 633 nm, by axis, ε is −3.5 + 34i across c and 2.3 + 19i along c. Depending on the polarisation, it reflects 64% across c and 51% along c, a contrast of 12 points by the unrounded values.", "The absorption of a small sphere of it in water has no strong, clear peak between 0.5 and 5 eV, but rises to 48 μm² per μm³ by 5 eV. The sphere's plasmon needs ε₁ near −3.5 and a small ε₂.", "From 1.68 eV to 5.20 eV, ε₁ is negative for one polarisation and positive for another, and that is the widest of several such stretches. But to count as hyperbolic it has to be larger in size than ε₂ in both, and no such range is 0.05 eV wide. Within that stretch it comes nearest at 4.58 eV, where ε is −6.3 + 13i across c and 6.8 + 14i along c.", "The remaining notes are on the crystal's structure and ground state.", "Only some starts reach its moments, and DFT often gives such a metal moments that the real one lacks, so this one's may not be real."]}, "run_times": {"this_property": ["r²SCAN single point with independent-particle optics (8 atoms, 12×12×12 k-mesh, 141 bands, k·p interpolation between the k-points, spin-polarised): 1.8 min on 16 vCPUs (AMD EPYC)."]}}